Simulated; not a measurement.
{"formula": "MnOF", "space_group": "Pm", "property": "magnetic ground state among collinear orders", "method": {"name": "r²SCAN+U (U = 1.7 eV on Mn)", "program": "dft", "known_error": "On oxides and halides with a U in our tests, it told rightly whether a magnet has a net moment or is an antiferromagnet in 158 of 184, missed measured ordered moments by 0.3 μB on average, and gave an order to 10 of 11 that really have none. Its competing phases and elements may have used any of our builds. Put on one zero, their energies agreed within 0.13 meV per atom in nine of ten, but about one magnetic run in fifty ended in another state."}, "notes": ["The moments are spins alone, and a site's is that within a sphere whose radius is about 0.4 of its atom's shortest bond.", "A label such as Mn1 counts that element's sites, in the structure's order.", "The polarisation is averaged over about 0.1 eV."], "caution": "Some of these results are doubtful; see the notes after them.", "structure": {"cell": {"a": 4.746, "b": 3.003, "c": 18.907, "beta": 97.06}, "sites": [["Mn", "1a", 0, 0, 0], ["Mn", "1a", 0.0424, 0, 0.7504], ["Mn", "1a", 0.0804, 0, 0.5004], ["Mn", "1a", 0.9659, 0, 0.2516], ["Mn", "1b", 0.4823, 0.5, 0.1238], ["Mn", "1b", 0.5213, 0.5, 0.8752], ["Mn", "1b", 0.5619, 0.5, 0.6261], ["Mn", "1b", 0.5886, 0.5, 0.3774], ["O", "1a", 0.2859, 0, 0.0757], ["O", "1a", 0.333, 0, 0.8256], ["O", "1a", 0.3791, 0, 0.575], ["O", "1a", 0.6715, 0, 0.1734], ["O", "1a", 0.7102, 0, 0.9243], ["O", "1a", 0.7527, 0, 0.6752], ["O", "1a", 0.779, 0, 0.425], ["O", "1b", 0.8257, 0.5, 0.2992], ["F", "1a", 0.3414, 0, 0.3279], ["F", "1b", 0.1673, 0.5, 0.2079], ["F", "1b", 0.195, 0.5, 0.9533], ["F", "1b", 0.237, 0.5, 0.703], ["F", "1b", 0.2761, 0.5, 0.4495], ["F", "1b", 0.8022, 0.5, 0.0464], ["F", "1b", 0.8486, 0.5, 0.7971], ["F", "1b", 0.8895, 0.5, 0.5467]], "relaxed_in": "r²SCAN+U (U = 1.7 eV on Mn)", "starting_structure": "a calculated one from the Materials Project"}, "values": {"magnetic_order": "ferrimagnetic", "kind_of_order_is_decided_in_this_method": false, "net_moment_μB_per_formula_unit": 2.0, "magnetisation_T": 0.7, "site_moments_μB": {"Mn1": -3.26, "Mn2": -3.26, "Mn3": 3.46, "Mn4": 3.37, "Mn5": 3.43, "Mn6": 3.35, "Mn7": 3.4, "Mn8": 3.56, "O3": -0.04, "O4": -0.07, "O7": -0.12, "O8": -0.17, "F1": 0.04, "F2": 0.03, "F3": -0.03, "F5": 0.06, "F6": -0.03, "F7": -0.03, "F8": 0.07}, "spin_polarisation_at_fermi_level_percent": 100, "whole_band_gap_of_the_insulating_spin_eV": 1.6, "list_of_orders": [{"order": "spins opposed in none of the Mn1–Mn1 pairs at 3.01 Å, none of the Mn1–Mn5 pairs at 3.42 Å, all of the Mn2–Mn7 pairs at 3.42 Å, all of the Mn2–Mn6 pairs at 3.42 Å, none of the Mn3–Mn7 pairs at 3.44 Å, none of the Mn1–Mn5 pairs at 3.90 Å, all of the Mn2–Mn7 pairs at 3.91 Å and all of the Mn2–Mn6 pairs at 3.92 Å", "energy_meV_per_magnetic_atom": -5.8}, {"order": "the ground state's order (spins opposed in none of the Mn1–Mn1 pairs at 3.01 Å, all of the Mn1–Mn5 pairs at 3.42 Å, all of the Mn2–Mn7 pairs at 3.42 Å, all of the Mn2–Mn6 pairs at 3.42 Å, none of the Mn3–Mn7 pairs at 3.44 Å, all of the Mn1–Mn5 pairs at 3.90 Å, all of the Mn2–Mn7 pairs at 3.91 Å and all of the Mn2–Mn6 pairs at 3.92 Å)", "energy_meV_per_magnetic_atom": -5.1}, {"order": "spins opposed in none of the Mn1–Mn1 pairs at 3.01 Å, none of the Mn1–Mn5 pairs at 3.42 Å, none of the Mn2–Mn7 pairs at 3.42 Å, all of the Mn2–Mn6 pairs at 3.42 Å, none of the Mn3–Mn7 pairs at 3.44 Å, none of the Mn1–Mn5 pairs at 3.90 Å, none of the Mn2–Mn7 pairs at 3.91 Å and all of the Mn2–Mn6 pairs at 3.92 Å", "energy_meV_per_magnetic_atom": -5.1}, {"order": "parallel spins", "energy_meV_per_magnetic_atom": 0}, {"order": "spins opposed in all of the Mn1–Mn1 pairs at 3.01 Å, half of the Mn1–Mn5 pairs at 3.42 Å, half of the Mn2–Mn7 pairs at 3.42 Å, half of the Mn2–Mn6 pairs at 3.42 Å, half of the Mn3–Mn7 pairs at 3.44 Å, half of the Mn1–Mn5 pairs at 3.90 Å, half of the Mn2–Mn7 pairs at 3.91 Å and half of the Mn2–Mn6 pairs at 3.92 Å", "energy_meV_per_magnetic_atom": 50}]}, "ground_state": {"method": "r²SCAN+U", "program": "dft", "energy_above_hull_meV_per_atom": 33}, "notes_on_the_results": {"notes": ["By their coarse meshes of k-points, the list's energies can be several meV off.", "Another structure of this formula, one from the Materials Project in space group Cmmm, lies 20 meV per atom below the crystal.", "The magnetic order is undecided, since the lowest states are too close to rank with confidence. One of them has a net moment of 3.0 μB per formula unit, and the values are for another. Spins are parallel out to 3.00 Å, and opposed in all of the Mn1–Mn5 pairs at 3.41 Å and in all of the Mn2–Mn6 pairs at 3.41 Å.", "This is the lowest state found from 52 collinear starts. The list's distances and energies, per Mn, are from rougher runs with fewer k-points, on the structure relaxed from parallel spins. With the two compared states relaxed and with the full k-points, this state lies 6.9 meV per Mn below parallel spins. The order that is lowest in the list has no final run to set against this one, so the pattern of the opposed spins is in doubt. The list leaves out further states, from −4.9 up.", "The electrons with a U may settle in several states, and this is the lowest that a search found in this cell.", "It is a half-metal, with its gap in the minority spin.", "The crystal comes out as a metal with its U, which suits insulators: a U favours moments, and an order of charges or orbitals that would open a gap can be missed."]}}